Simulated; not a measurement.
{"formula": "RbSc(SeO3)2", "space_group": "P6_3mc", "property": "an insulator's optical gap, which is its quasiparticle gap less the exciton's binding", "method": {"name": "G₀W₀ with the Bethe–Salpeter equation, starting from the crystal as relaxed in r²SCAN", "program": "dft", "as_run": ["Optical gap by G₀W₀ and the Bethe–Salpeter equation, in the DFT code, from r²SCAN's states on its structure from r²SCAN. Spin–orbit coupling, phonons and the ions' screening are left out."], "by_quantity": ["optical gap: G₀W₀ and the Bethe–Salpeter equation, for the lowest exciton, which may be dark or indirect"], "in_general": "The lowest singlet exciton's binding energy is taken off G₀W₀'s gap from r²SCAN, which copper can make 1 eV too low. Spin–orbit coupling, phonons and the ions' screening are left out. The result missed 45 measured optical gaps above 3 eV by 0.4 eV on average, against HSE06's 0.8. It was 0.3 eV too high in d⁰ and f⁰ oxides under 5 eV, probably partly because our basis is incomplete, and averaged 0.3 too low above 5 eV. The DFT code calculates the quasiparticle levels and solves the equation. Our own scripts extrapolate both in k-points and basis, subtract the binding from the gap, and use the Wannier–Mott formula for an exciton that is too wide.", "caveats": ["No parameter was fitted to measurement, but r²SCAN is G₀W₀'s usual start here because it came nearest to measured gaps in tests, which may have included this crystal."]}, "notes": ["Optical gap by G₀W₀ and the Bethe–Salpeter equation, in the DFT code, from r²SCAN's states on its structure from r²SCAN. Spin–orbit coupling, phonons and the ions' screening are left out."], "values": {"optical_gap_by_G₀W₀_and_the_Bethe–Salpeter_equation_in_eV": 6.16, "energy_of_the_lowest_direct_exciton_by_G₀W₀_and_the_Bethe–Salpeter_equation_in_eV": 6.2, "excess_of_the_least_direct_gap_over_the_band_gap_by_G₀W₀_before_the_exciton_in_eV": 0.04, "binding_energy_of_the_exciton_that_the_optical_gap_counts_in_eV": 1.18, "band_gap_by_G₀W₀_before_the_exciton_in_eV": 7.34, "is_found_to_have_a_dark_or_weak_lowest_exciton_with_no_bright_line_within_0.4_eV_(counted_as_no_if_its_brightness_isn't_calculated)": false}, "structure": {"cell": {"a": 5.622, "c": 12.263}, "sites": [["Rb", "2b", "1/3", "2/3", 0], ["Sc", "2b", "1/3", "2/3", 0.3092], ["Se", "2a", 0, 0, 0.3441], ["Se", "2b", "1/3", "2/3", 0.6527], ["O", "6c", 0.1559, 0.8441, 0.4084], ["O", "6c", 0.4904, 0.5096, 0.7119]], "relaxed_in": "r²SCAN", "starting_structure": "a measured one from the Crystallography Open Database"}, "notes_on_the_results": {"notes": ["Band gap by G₀W₀: 7.34 eV, indirect, from a point near k = (0.14, 0, 0) to M. The least direct gap is 7.38 eV, at Γ. Other k-points, in another valley or along a flat band, lie so near an edge in energy that whether the gap is direct is too close to tell. Taken at face value, the conduction band is 0.02 eV higher at Γ than at M. In r²SCAN the conduction-band bottom is at Γ, where G₀W₀'s band is too near its own bottom to tell which is lower. Here k is in the reciprocal axes of the conventional cell.", "On r²SCAN's bands, all moved by one shift, the equation binds the lowest singlet exciton by 1.16 eV below the least direct gap, with an electronic permittivity of 2.89 in the random-phase approximation, after numerical corrections to the 1.10 and 1.09 eV that meshes of 32 and 75 k-points give. On G₀W₀'s own levels, by a run on a coarse mesh, that becomes 1.18 eV.", "The lowest singlet is dark, with an oscillator strength under 0.0001 per nm³. It sets the optical gap all the same, since it can still absorb a little, by itself or with a phonon. The first bright line lies about 27 meV above it.", "Optical gap: 6.16 eV, with a numerical error of about 0.09 eV. The binding energy is taken off the band gap, which lies a little under the least direct one."], "on_the_method": {"uncertainty_of_the_calculation": {"optical gap": "0.09 eV"}}}, "run_times": {"this_calculation": ["G₀W₀@r²SCAN quasiparticle energies with their ground state, 3 runs (20 atoms): from 24 s (4 k-points, 850 bands, 100 eV screening cutoff) to 65 s (9 k-points, 850 bands, 100 eV screening cutoff) on 4 vCPUs (Intel Xeon), summing to 2.3 min.", "G₀W₀@r²SCAN quasiparticle energies with their ground state, 3 runs (20 atoms): from 48 s (18 k-points, 850 bands, 100 eV screening cutoff) to 1.7 min (4 k-points, 3,283 bands, 260 eV screening cutoff) on 16 vCPUs, summing to 3.5 min.", "r²SCAN single point with band energies, 2 runs (20 atoms): 17 s (32 k-points, bands at 4 k-points) and 24 s (147 k-points, bands at 10 k-points) on 4 vCPUs (Intel Xeon).", "r²SCAN single point with band energies (20 atoms, 147 k-points, bands at 53 k-points): 33 s on 16 vCPUs (Intel Xeon).", "r²SCAN DFPT permittivity and Born charges with their ground state (20 atoms, 50 k-points): 80 s on 16 vCPUs (AMD EPYC).", "BSE@r²SCAN singlet and triplet excitons with their ground state and RPA screening, 3 runs (20 atoms, 24 valence and 10 conduction bands, 270 empty bands in the screening, 50 eV screening cutoff): from 38 s (32 k-points) to 5.3 min (75 k-points) on 16 vCPUs, summing to 6.6 min.", "BSE@r²SCAN singlet and triplet excitons with their ground state and RPA screening (20 atoms, 32 k-points, 42 valence and 39 conduction bands, 880 empty bands in the screening, 110 eV screening cutoff): 3.0 min on 32 vCPUs (AMD EPYC).", "BSE@G₀W₀@r²SCAN singlet exciton with its quasiparticle energies and ground state (20 atoms, 32 k-points, 24 valence and 10 conduction bands, 762 empty bands in the screening, 100 eV screening cutoff): 9.1 min on 16 vCPUs (AMD EPYC).", "Together these used 7.4 vCPU-hours."]}}